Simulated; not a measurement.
{"material": "amorphous SiO₂/largely crystalline HfO₂ with an oxide layer of 50% Ga and 50% Li", "family": "dipole layers between amorphous silica and largely crystalline hafnia", "design": {"dopant": "Li", "codopant": "Ga", "share": 50}, "added_cations_1e14_per_cm2": {"Ga": 3.63, "Li": 3.63}, "method": "Learned potentials made this structure. NEP89 quenched the two films, and PET-MAD relaxed them, and then, with every mass set to 25 u, melted the middle of the stack at 5000 K, held it at 3200 K for 4.5 ps, cooled it to 1400 K in 9 ps and then to 100 K, and relaxed it. r²SCAN at 500 eV (PAW, Γ point, dipole correction) then relaxed it for up to 12 steps, towards 0.12 eV/Å. Atoms tagged 0 stayed where the potentials put them, and those tagged 2 moved as one body. The undoped stacks' and crystalline oxides' values were calculated beforehand in the DFT code, with the same PAW files. A threshold shift is the vacuum step of a blank, which is the same stack with a layer of HfO₂, less this stack's.", "check_against_measurements": "This method missed its check: for six elements, differences between mean shifts were 0.32 V off, where 0.25 was allowed and predicting no change gives 0.44. That supports a large change's direction, and not its size. The other quantities are unchecked. No measured shift was compared for Ga. No measured shift was compared for Li.", "limits": "There is no silicon channel, gate metal or fixed charge, and the layer was put at the interface by hand. The potentials have no explicit long-range electrostatics. PET-MAD's energies favour large dipoles more than r²SCAN's do, so it probably exaggerates differences between layers. The slab's free faces can set its gap. The melt's height is fixed by an assumed volume for each oxide, which the added thickness mostly repeats.", "note": "This is one small glass. Its step scatters from glass to glass by 0.6 to 1.2 V, depending on the layer, so only the mean of many is a prediction. A state's shares are as the DFT code divides it among the atoms, and another division would give other shares.", "zero_of_the_shifts": "The blank only adds HfO₂ to HfO₂, which should shift nothing, yet its vacuum step lies 0.26 ± 0.05 V from that of the stack with no layer, for an unknown cause. So the zero of these shifts is unsure by about that much, and those from the blank were mostly more negative than the measured ones.", "threshold_shift_of_all_cells_V": {"mean": -0.603, "standard_error": 0.082, "cells": 127, "mean_from_the_stack_with_no_layer": -0.336}, "r2SCAN": {"vacuum_step_hafnia_less_silica_eV": -0.786, "slab_gap_eV": 4.245, "highest_filled_state_shares": {"Si": 0.01, "O": 0.93, "Hf": 0.04, "Ga": 0.0, "Li": 0.02}, "lowest_empty_state_shares": {"Si": 0.03, "O": 0.56, "Hf": 0.16, "Ga": 0.22, "Li": 0.02}, "threshold_shift_V": -1.306, "largest_force_left_eV_per_angstrom": 0.116, "dopants": {"Ga": {"effective_coordination_number": 3.74, "oxygen_bond_angstrom": 1.821, "share_of_its_oxygens_on_Si": 0.54, "share_of_its_oxygens_on_Hf": 0.46}, "Li": {"effective_coordination_number": 3.31, "oxygen_bond_angstrom": 1.975, "share_of_its_oxygens_on_Si": 0.43, "share_of_its_oxygens_on_Hf": 0.57}}, "Si_O_Si_bridges": 41, "oxygens_on_one_Si": 14, "O_O_bonds": 0}, "structure_from_the_learned_potentials": {"cell_angstrom": [10.5, 10.5, 28.0], "elements": "Si O Si Si Si O O O O Si O O Si O O O O O Si O O Si O O Si Si O Si O Si O O O O Si O O Si O Si O O O Si Si O Si Si Si O Si O O O Si O O O O O O O O Si O O O O O Si O O O Hf Hf Hf Hf Hf Hf O Hf O Hf O O O O O Hf Hf O O O O Hf O O O Hf O O O O O Hf O O O O Hf Hf Hf Hf O O O O O O O O Hf O Hf O O O Hf O O O O Hf O O O O Hf O Hf O O Hf O O O Ga Li Ga O Ga O Li O Li O Li O O Ga", "tags": "1111011000111011111000110010011000100100011110010011110001100100001101111212212111112121222112222111121212112122121122111121122111221122222212221111111111111111", "positions_angstrom": [[9.263, 8.017, 11.787], [8.893, 0.452, 12.871], [4.751, 8.632, 10.67], [2.382, 7.427, 9.52], [8.864, 7.868, 6.427], [7.827, 2.572, 11.84], [1.493, 6.406, 10.367], [5.533, 2.681, 6.764], [7.373, 4.471, 6.124], [2.384, 2.802, 8.98], [6.878, 7.4, 16.893], [9.36, 4.186, 10.356], [5.316, 4.97, 11.933], [10.433, 10.126, 8.655], [4.815, 10.254, 10.679], [8.877, 1.063, 9.991], [8.514, 8.282, 10.398], [3.291, 1.704, 9.833], [7.505, 7.543, 9.367], [9.747, 3.645, 5.476], [7.304, 3.575, 8.569], [9.928, 2.061, 5.856], [4.857, 8.048, 12.142], [8.458, 9.795, 15.329], [4.35, 5.27, 8.884], [6.373, 3.944, 7.275], [10.406, 2.208, 11.835], [0.784, 9.171, 7.643], [3.167, 4.187, 8.765], [0.986, 6.161, 11.881], [9.87, 6.491, 11.941], [6.188, 0.344, 5.746], [8.029, 0.079, 7.591], [1.421, 7.861, 8.329], [0.195, 3.557, 11.015], [2.064, 2.247, 7.517], [4.922, 0.519, 8.098], [6.279, 2.137, 11.962], [10.311, 8.581, 6.506], [8.949, 4.845, 6.257], [3.718, 6.763, 8.964], [1.837, 7.042, 12.88], [10.462, 9.018, 12.12], [8.46, 4.621, 9.105], [4.775, 0.989, 9.651], [1.906, 10.106, 6.96], [2.13, 1.106, 6.383], [8.985, 1.454, 11.608], [5.07, 1.144, 6.598], [5.334, 5.141, 7.616], [1.765, 4.448, 15.867], [3.109, 8.624, 10.319], [5.87, 1.909, 10.371], [7.632, 5.943, 9.522], [7.746, 10.481, 5.985], [3.649, 1.097, 5.8], [9.071, 6.394, 5.752], [5.01, 5.037, 10.34], [5.326, 3.389, 12.372], [9.815, 1.931, 7.485], [0.899, 1.515, 5.385], [6.202, 1.048, 13.134], [9.45, 4.824, 7.814], [9.256, 0.728, 8.424], [8.181, 7.773, 7.912], [7.981, 8.925, 5.546], [6.763, 5.624, 12.116], [8.217, 8.03, 13.057], [8.751, 1.072, 5.268], [9.904, 2.691, 16.45], [5.986, 8.091, 9.691], [1.057, 3.084, 9.758], [3.654, 1.286, 16.626], [6.945, 9.209, 22.303], [3.404, 0.005, 14.989], [8.695, 6.625, 21.204], [5.192, 1.374, 21.201], [3.394, 5.481, 18.514], [5.192, 6.623, 21.205], [3.055, 9.341, 16.973], [10.472, 5.291, 18.519], [5.416, 9.892, 15.329], [10.066, 9.659, 13.978], [9.856, 6.346, 16.964], [1.691, 0.004, 22.672], [1.634, 6.387, 19.128], [10.448, 5.217, 20.725], [8.752, 6.375, 19.153], [10.444, 9.212, 22.304], [1.692, 6.624, 21.208], [10.44, 10.466, 20.72], [4.432, 3.862, 17.964], [3.569, 6.794, 16.986], [3.441, 10.461, 20.717], [10.444, 3.96, 22.305], [6.944, 2.486, 20.913], [1.691, 2.81, 22.729], [5.159, 6.443, 19.093], [8.994, 8.138, 16.659], [4.203, 5.499, 12.96], [3.098, 3.772, 15.278], [8.694, 8.061, 22.731], [0.422, 3.578, 15.483], [5.192, 0.002, 22.674], [6.981, 0.056, 18.603], [10.444, 7.742, 20.913], [3.542, 8.198, 14.782], [9.718, 3.593, 17.79], [8.691, 0.003, 22.678], [3.586, 0.233, 18.435], [8.694, 1.374, 21.203], [3.444, 9.21, 22.302], [10.338, 0.082, 18.462], [1.693, 8.063, 22.732], [6.81, 1.047, 16.966], [1.442, 9.801, 14.768], [6.945, 10.46, 20.718], [3.442, 7.736, 20.916], [5.22, 1.29, 19.108], [3.335, 1.175, 13.513], [10.416, 1.213, 16.827], [1.678, 7.954, 15.923], [10.443, 2.494, 20.911], [6.995, 0.752, 15.018], [8.127, 5.366, 14.825], [6.944, 7.736, 20.914], [8.69, 5.252, 22.675], [6.967, 6.01, 18.412], [8.692, 1.156, 19.126], [5.264, 9.338, 18.268], [5.193, 2.81, 22.728], [3.439, 5.209, 20.722], [4.918, 8.261, 16.621], [5.848, 2.875, 15.252], [6.941, 5.21, 20.72], [3.442, 2.487, 20.914], [5.191, 5.251, 22.678], [3.442, 3.958, 22.305], [8.695, 2.811, 22.731], [1.69, 1.376, 21.2], [8.539, 2.513, 15.516], [5.194, 8.061, 22.728], [6.943, 3.958, 22.303], [1.693, 5.253, 22.684], [1.53, 5.964, 15.361], [0.365, 8.886, 17.326], [7.317, 3.921, 15.67], [3.044, 0.668, 11.788], [7.779, 6.294, 13.364], [8.536, 9.284, 18.241], [4.364, 2.991, 16.371], [1.782, 4.497, 17.511], [6.081, 2.983, 18.521], [7.03, 4.376, 17.43], [3.835, 3.052, 13.627], [10.239, 7.887, 14.975], [10.074, 5.758, 15.176], [0.98, 4.539, 12.033], [1.718, 0.804, 19.002], [3.622, 7.202, 13.2]]}, "structure_after_r2SCAN": {"cell_angstrom": [10.5, 10.5, 28.0], "elements": "Si O Si Si Si O O O O Si O O Si O O O O O Si O O Si O O Si Si O Si O Si O O O O Si O O Si O Si O O O Si Si O Si Si Si O Si O O O Si O O O O O O O O Si O O O O O Si O O O Hf Hf Hf Hf Hf Hf O Hf O Hf O O O O O Hf Hf O O O O Hf O O O Hf O O O O O Hf O O O O Hf Hf Hf Hf O O O O O O O O Hf O Hf O O O Hf O O O O Hf O O O O Hf O Hf O O Hf O O O Ga Li Ga O Ga O Li O Li O Li O O Ga", "tags": "1111011000111011111000110010011000100100011110010011110001100100001101111212212111112121222112222111121212112122121122111121122111221122222212221111111111111111", "positions_angstrom": [[9.17, 8.117, 11.777], [8.745, 0.525, 12.963], [4.748, 8.581, 10.599], [2.36, 7.391, 9.512], [8.864, 7.868, 6.427], [7.699, 2.584, 11.842], [1.455, 6.309, 10.266], [5.533, 2.681, 6.764], [7.373, 4.471, 6.124], [2.384, 2.802, 8.98], [6.968, 7.309, 16.649], [9.342, 4.161, 10.348], [5.189, 4.851, 11.896], [10.433, 10.126, 8.655], [4.772, 10.2, 10.619], [8.864, 1.076, 10.002], [8.482, 8.374, 10.35], [3.27, 1.671, 9.798], [7.505, 7.558, 9.355], [9.747, 3.645, 5.476], [7.304, 3.575, 8.569], [9.928, 2.061, 5.856], [4.884, 7.932, 12.034], [8.511, 9.731, 15.275], [4.35, 5.27, 8.884], [6.373, 3.944, 7.275], [10.305, 2.232, 11.883], [0.784, 9.171, 7.643], [3.167, 4.187, 8.765], [0.925, 6.207, 11.794], [9.826, 6.597, 11.863], [6.188, 0.344, 5.746], [8.029, 0.079, 7.591], [1.421, 7.861, 8.329], [0.162, 3.551, 11.041], [2.064, 2.247, 7.517], [4.922, 0.519, 8.098], [6.155, 2.089, 11.88], [10.311, 8.581, 6.506], [8.949, 4.845, 6.257], [3.718, 6.763, 8.964], [1.791, 7.223, 12.642], [10.321, 9.169, 12.118], [8.452, 4.629, 9.105], [4.744, 0.961, 9.632], [1.906, 10.106, 6.96], [2.13, 1.106, 6.383], [8.881, 1.483, 11.637], [5.07, 1.144, 6.598], [5.334, 5.141, 7.616], [1.864, 4.402, 15.462], [3.06, 8.603, 10.324], [5.885, 1.86, 10.268], [7.662, 5.964, 9.572], [7.746, 10.481, 5.985], [3.649, 1.097, 5.8], [9.071, 6.394, 5.752], [5.077, 5.02, 10.285], [5.063, 3.248, 12.216], [9.815, 1.931, 7.485], [0.899, 1.515, 5.385], [6.059, 0.914, 12.952], [9.45, 4.824, 7.814], [9.256, 0.728, 8.424], [8.181, 7.773, 7.912], [7.981, 8.925, 5.546], [6.65, 5.345, 12.286], [8.014, 8.011, 12.921], [8.751, 1.072, 5.268], [10.024, 2.66, 16.05], [5.971, 8.084, 9.596], [1.088, 3.061, 9.833], [3.77, 1.247, 16.26], [7.024, 9.25, 21.932], [3.484, -0.13, 14.71], [8.774, 6.666, 20.833], [5.271, 1.414, 20.83], [3.49, 5.412, 18.159], [5.272, 6.663, 20.834], [3.147, 9.28, 16.788], [10.621, 5.251, 18.172], [5.529, 9.775, 15.126], [10.154, 9.768, 14.022], [10.387, 6.469, 16.662], [1.77, 0.045, 22.301], [1.748, 6.357, 18.777], [10.527, 5.257, 20.354], [8.855, 6.401, 18.673], [10.523, 9.252, 21.932], [1.772, 6.664, 20.837], [10.519, 10.506, 20.348], [4.561, 3.863, 17.498], [3.563, 6.763, 16.692], [3.52, 10.502, 20.346], [10.523, 4.0, 21.934], [7.024, 2.527, 20.542], [1.77, 2.851, 22.358], [5.212, 6.462, 18.715], [9.05, 8.052, 16.53], [3.976, 5.429, 12.753], [3.147, 3.642, 14.86], [8.774, 8.101, 22.36], [0.528, 3.53, 15.076], [5.272, 0.042, 22.303], [7.064, 0.079, 18.257], [10.524, 7.783, 20.542], [3.596, 8.159, 14.6], [9.856, 3.583, 17.378], [8.77, 0.043, 22.307], [3.664, 0.256, 18.1], [8.774, 1.415, 20.832], [3.523, 9.25, 21.931], [10.42, 0.132, 18.131], [1.772, 8.104, 22.361], [6.863, 1.129, 16.647], [1.533, 9.708, 14.711], [7.024, 10.5, 20.347], [3.522, 7.776, 20.545], [5.298, 1.32, 18.759], [3.17, 0.88, 13.14], [10.517, 1.157, 16.388], [1.704, 7.838, 15.826], [10.522, 2.534, 20.54], [7.091, 0.678, 14.722], [8.32, 5.387, 14.686], [7.023, 7.777, 20.543], [8.769, 5.292, 22.304], [7.021, 5.871, 18.145], [8.773, 1.218, 18.753], [5.379, 9.355, 17.996], [5.272, 2.85, 22.357], [3.519, 5.25, 20.351], [5.009, 8.207, 16.419], [6.002, 2.88, 14.888], [7.02, 5.251, 20.349], [3.522, 2.527, 20.543], [5.27, 5.292, 22.306], [3.521, 3.999, 21.934], [8.774, 2.851, 22.36], [1.77, 1.416, 20.829], [8.656, 2.463, 15.155], [5.273, 8.102, 22.357], [7.023, 3.998, 21.932], [1.772, 5.294, 22.313], [1.686, 5.908, 14.918], [0.414, 8.92, 17.131], [7.471, 3.876, 15.356], [2.861, 0.14, 11.483], [7.766, 6.27, 13.255], [8.6, 9.289, 18.029], [4.469, 2.954, 15.915], [1.893, 4.459, 17.117], [6.204, 2.812, 17.899], [7.189, 4.284, 17.126], [3.39, 2.774, 13.162], [10.226, 7.903, 14.745], [10.222, 5.846, 14.826], [0.89, 4.592, 12.051], [1.791, 0.885, 18.648], [3.56, 7.154, 13.064]]}, "run_times": ["melt and quench of 2 cells with the learned potential PET-MAD, 64 runs (160 atoms): 3,092 to 6,317 s each on 4 vCPUs (AMD EPYC, Intel Xeon).", "r²SCAN relaxation, 128 runs (160 atoms): 94 to 675 s each on 16 vCPUs (AMD EPYC, Intel Xeon).", "HSE06 single point, 4 runs (160 atoms): 408 to 799 s each on 16 vCPUs (AMD EPYC, Intel Xeon)."]}